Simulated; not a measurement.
{"formula": "Ti", "space_group": "P6_3/mmc", "property": "dilute substitutional solute", "of": {"solute": "S"}, "method": {"name": "r²SCAN supercell, relaxed in a fixed cell and corrected for its strain", "program": "dft", "known_error": "In pure non-magnetic metals, plain r²SCAN missed 22 measured heats of solution by 0.13 eV on average and up to 0.5, 32 changes of volume by 0.6 Å³ and up to 3.8, with transition metals' the worst, and 18 bindings with a vacancy by 0.07 eV and up to 0.2, and all three heats at saturation were 0.3 to 0.7 eV too high."}, "notes": ["Those differ slightly, which adds to the error of any difference between the runs, and can by itself fail a check.", "One atom of S took the place of one of Ti in a supercell of 48 atoms that repeats every 9.3 Å, and the atoms were relaxed in the fixed cell.", "The remaining notes are on the crystal's structure and ground state.", "A real form can lie above another if it is made at high pressure or temperature. DFT can also misrank two forms, as r²SCAN puts rutile above anatase, and hcp Co above bcc."], "caution": "The crystal's structure or ground state is in some doubt; see the notes after the results.", "structure": {"cell": {"a": 2.936, "c": 4.638}, "sites": [["Ti", "2c", "1/3", "2/3", 0.25]], "relaxed_in": "r²SCAN", "starting_structure": "a measured one from the Crystallography Open Database"}, "values": {"replaces": "Ti", "heat_of_solution_from_its_element_eV": -1.16, "heat_of_solution_at_saturation_eV": 2.53, "change_of_volume_Å3_per_solute_atom": -8.9, "strongest_binding_with_a_neighbouring_vacancy_eV": 0.77}, "ground_state": {"method": "r²SCAN", "program": "dft", "energy_above_hull_meV_per_atom": 22, "magnetic_order": "none"}, "notes_on_the_results": {"notes": ["Its heat of solution is −1.16 eV, counted from orthorhombic S₈ (space group Fddd), so dissolving it gives off heat. At saturation the heat is 2.53 eV, with a chemical potential, counted from the element at 0 K, of −3.68 eV for S, in equilibrium with elemental Ti and solid Ti₃S from Alexandria. That heat depends on how stable solid Ti₃S really is, for which only a predicted structure was used. The higher the heat at saturation, the less dissolves.", "Relaxing moves the nearest atoms: 12 Ti by 0.05 Å inwards on average. The S stays on the site, and as nearest neighbours has 12 Ti at 2.83 to 2.88 Å. By the cell's stress and the host's bulk modulus, each atom of S would shrink the crystal by 8.9 Å³, or 52% of a mean atom's volume. For the fixed cell's strain, 0.02 eV has been taken off its energy there. This state has no moments, and no run started with one on the solute.", "Its binding energy with a vacancy of Ti at 2.94 Å is 0.77 eV, so they attract. There the S moves 0.08 Å away from the empty site. With other neighbours it is 0.69 eV for Ti at 2.87 Å. Each is counted from the solute and the vacancy in cells of their own, with every cell corrected for its strain. The binding of 0.77 eV is counted from cells with net moments of 1.9 μB for the pair, 0.8 for the lone vacancy and 0.0 for the lone S, which the real crystal may lack. Some of the cells behind the other figures, with a vacancy of Ti, have moments that the real crystal may lack, with a net one of up to 1.1 μB. In the cell that gives the binding of 0.77 eV, one Ti lies 6.9 Å away, about as far as the supercell reaches, yet its bond to one Ti, which is 5.5 Å from the defect, goes from 2.94 to 3.17 Å. So the distortion may be that of the defect and its copies together, and a lone one's may differ.", "No site between the atoms was calculated. The cell without a vacancy was relaxed again after the S had been pushed 0.3 Å off its place, so that no symmetry could hold it. That gained no more than 0.02 eV. The cells with a vacancy kept their starting symmetry. A lower form may still have been missed. Zero-point motion and the entropy of vibrations are left out.", "The remaining notes are on the crystal's structure and ground state.", "The crystal lies 22 meV per atom above another structure of this formula, one from the Materials Project in space group P6/mmm."]}, "run_times": {"this_property": ["Choice of a supercell: 3 s on 16 vCPUs (AMD EPYC).", "r²SCAN single point, 3 runs (2 atoms, 6,048 k-points): 6 to 9 s each on 4 vCPUs (AMD EPYC), summing to 24 s.", "r²SCAN single point, 5 runs: from 90 s (48 atoms, 3×3×3 k-mesh, spin-polarised) to 7.5 min (47 atoms, 252 k-points, spin-polarised) on 16 vCPUs, summing to 18 min.", "r²SCAN single point (47 atoms, 252 k-points, spin-polarised): 9.2 min on 32 vCPUs (AMD EPYC).", "r²SCAN relaxation in a fixed cell, 12 runs (3×3×3 k-mesh): from 37 s (48 atoms, 5 steps) to 5.0 min (48 atoms, 6 steps) on 16 vCPUs, summing to 25 min.", "r²SCAN single point, 2 runs (47 atoms, spin-polarised): 7.0 min (3×3×3 k-mesh) and 3.3 h (252 k-points) on 16 vCPUs (AMD EPYC).", "Together these used 71 vCPU-hours.", "Its runs, timed or not, include those on the perfect crystal, but not any shared ones behind its elements' energies and its competing phases."]}}